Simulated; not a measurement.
{"formula": "SrAl2Se2S2", "space_group": "Cccm", "property": "band gap", "method": {"name": "HSE06, without phonons or spin–orbit coupling, but for the values that name the coupling", "program": "dft"}, "notes": ["HSE06's band edges were sought on its k-mesh, at points where the ground state's bands lie at or near their edges, and where its own levels pointed to a narrower gap. So a place that symmetry doesn't fix is usually taken from those bands, and is only rough.", "Coordinates of k are in the reciprocal axes of the conventional cell."], "structure": {"cell": {"a": 6.079, "b": 10.658, "c": 10.779}, "sites": [["Sr", "4a", 0, 0, 0.25], ["Al", "8l", 0.0076, 0.2616, 0], ["Se", "8k", 0.25, 0.25, 0.3322], ["S", "8l", 0.231, 0.0893, 0]], "relaxed_in": "r²SCAN+rVV10", "starting_structure": "a calculated one, made by putting other elements into a structure from the Materials Project or the Crystallography Open Database and relaxing it with the learned potential PET-OMat"}, "values": {"band_gap_eV": 4.43, "gap_type": "indirect", "valence_top_at": "near k = (0, 0.47, 0)", "conduction_bottom_at": "Γ", "least_direct_gap_eV": 4.49, "least_direct_gap_at": "Γ", "band_gap_with_spin_orbit_eV": 4.41}, "ground_state": {"method": "r²SCAN+rVV10", "program": "dft", "energy_above_hull_meV_per_atom": 11, "band_gap_eV": 3.85, "magnetic_order": "none"}, "notes_on_the_results": {"notes": ["At their nearest, the two edges' k-points lie 0.28 Å⁻¹ apart.", "The gap with spin–orbit coupling is HSE06's, less the 0.02 eV that the coupling takes from the gap in r²SCAN on this structure."], "on_the_method": {"known_error": "In our tests on crystals other than halides to which it gave 4 to 6 eV, HSE06 missed 14 measured band gaps by 0.4 eV on average, nearly always too narrow, and 28 edges of absorption by as much, either way."}}, "run_times": {"this_property": ["HSE06 single point with band energies (14 atoms, 18 k-points, bands at 6 k-points): 18 s on 16 vCPUs (AMD EPYC).", "r²SCAN single point, 2 runs (14 atoms): 14 s (32 k-points) and 14 s (108 k-points) on 4 vCPUs (AMD EPYC).", "r²SCAN single point with band energies (14 atoms, 32 k-points, bands at 57 k-points): 10 s on 16 vCPUs (AMD EPYC).", "r²SCAN single point with band energies, 2 runs (14 atoms, 32 k-points): 12 s (bands at 11 k-points) and 13 s (bands at 7 k-points) on 4 vCPUs (AMD EPYC).", "r²SCAN+SOC single point with band energies (14 atoms, 32 k-points, with a search for the band edges over many further k-points): 15 s on 16 vCPUs (AMD EPYC).", "Together these used 15 vCPU-minutes.", "Of these, the runs added for a study of the band edges with spin–orbit coupling (methods run: r²SCAN, r²SCAN+SOC) used 10 vCPU-minutes.", "A calculation may also rest on runs that weren't added for it."]}}